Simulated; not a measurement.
{"material": "amorphous SiO₂/largely crystalline HfO₂ with an oxide layer of 75% Sr and 25% Mo", "family": "dipole layers between amorphous silica and largely crystalline hafnia", "design": {"dopant": "Sr", "codopant": "Mo", "share": 25}, "added_cations_1e14_per_cm2": {"Mo": 1.81, "Sr": 5.44}, "method": "Learned potentials made this structure. NEP89 quenched the two films, and PET-MAD relaxed them, and then, with every mass set to 25 u, melted the middle of the stack at 5000 K, held it at 3200 K for 4.5 ps, cooled it to 1400 K in 9 ps and then to 100 K, and relaxed it. r²SCAN at 500 eV (PAW, Γ point, dipole correction) then relaxed it for up to 12 steps, towards 0.12 eV/Å. Atoms tagged 0 stayed where the potentials put them, and those tagged 2 moved as one body. The undoped stacks' and crystalline oxides' values were calculated beforehand in the DFT code, with the same PAW files. A threshold shift is the vacuum step of a blank, which is the same stack with a layer of HfO₂, less this stack's.", "check_against_measurements": "This method missed its check: for six elements, differences between mean shifts were 0.32 V off, where 0.25 was allowed and predicting no change gives 0.44. That supports a large change's direction, and not its size. The other quantities are unchecked. No measured shift was compared for Mo. Measured with Sr alone, in other stacks: the most negative of five caps of unknown dose (Kirsch et al., Applied Physics Letters, 2008), whose shifts were 0.25 to 0.6 V in size (Sivasubramani et al., VLSI Symposium 2007).", "limits": "There is no silicon channel, gate metal or fixed charge, and the layer was put at the interface by hand. The potentials have no explicit long-range electrostatics. PET-MAD's energies favour large dipoles more than r²SCAN's do, so it probably exaggerates differences between layers. The slab's free faces can set its gap. The melt's height is fixed by an assumed volume for each oxide, which the added thickness mostly repeats.", "note": "This is one small glass. Its step scatters from glass to glass by 0.6 to 1.2 V, depending on the layer, so only the mean of many is a prediction. A state's shares are as the DFT code divides it among the atoms, and another division would give other shares.", "zero_of_the_shifts": "The blank only adds HfO₂ to HfO₂, which should shift nothing, yet its vacuum step lies 0.26 ± 0.05 V from that of the stack with no layer, for an unknown cause. So the zero of these shifts is unsure by about that much, and those from the blank were mostly more negative than the measured ones.", "threshold_shift_of_all_cells_V": {"mean": -0.851, "standard_error": 0.081, "cells": 127, "mean_from_the_stack_with_no_layer": -0.588}, "r2SCAN": {"vacuum_step_hafnia_less_silica_eV": 0.351, "slab_gap_eV": 2.315, "highest_filled_state_shares": {"Si": 0.0, "O": 0.95, "Hf": 0.04, "Sr": 0.0, "Mo": 0.0}, "lowest_empty_state_shares": {"Si": 0.0, "O": 0.41, "Hf": 0.01, "Sr": 0.02, "Mo": 0.56}, "threshold_shift_V": -1.769, "largest_force_left_eV_per_angstrom": 0.107, "dopants": {"Mo": {"effective_coordination_number": 3.82, "oxygen_bond_angstrom": 1.766, "share_of_its_oxygens_on_Si": 0.0, "share_of_its_oxygens_on_Hf": 0.29}, "Sr": {"effective_coordination_number": 4.99, "oxygen_bond_angstrom": 2.511, "share_of_its_oxygens_on_Si": 0.57, "share_of_its_oxygens_on_Hf": 0.46}}, "Si_O_Si_bridges": 41, "oxygens_on_one_Si": 14, "O_O_bonds": 0}, "structure_from_the_learned_potentials": {"cell_angstrom": [10.5, 10.5, 30.0], "elements": "Si O O Si Si Si Si O O Si Si O Si O O O O O O Si O O Si O O O O Si O Si O Si O O O O O O Si O O O Si O Si O Si Si O Si O Si Si O O Si O O O O O O O Si O Si O O O O O O O O O Hf Hf Hf O O O Hf O Hf O Hf O Hf Hf Hf O O O Hf O O Hf Hf O O Hf Hf O O O Hf O O Hf O O Hf O O O O O Hf Hf O O Hf O O Hf O O Hf Hf O O O O O O O O O O O Hf O O O O O O O Sr O O Sr O O O Mo O Sr Sr Mo O Sr Sr O", "tags": "00011000001101010111011001100101111101110100111110001101111001001010101012121222221222212211211211212121112211121121212211221222211121121121112211111111111111111111", "positions_angstrom": [[0.76, 0.581, 6.116], [4.452, 4.374, 8.282], [8.65, 3.185, 7.005], [2.767, 4.208, 12.689], [8.16, 5.106, 9.838], [4.683, 7.5, 6.816], [5.706, 1.906, 6.209], [0.191, 9.733, 6.823], [2.17, 0.05, 5.464], [8.631, 1.666, 6.416], [5.528, 8.04, 12.125], [4.536, 8.226, 10.853], [9.533, 9.768, 7.966], [1.283, 7.017, 12.618], [4.379, 6.017, 6.203], [8.144, 4.647, 11.337], [1.183, 1.844, 7.042], [1.259, 1.308, 10.241], [7.672, 6.687, 9.544], [5.223, 2.907, 12.321], [5.341, 3.475, 5.944], [5.632, 10.365, 9.796], [4.38, 6.296, 14.0], [3.704, 10.429, 7.719], [3.813, 7.754, 8.172], [6.282, 9.499, 12.231], [10.272, 7.194, 10.475], [9.352, 4.511, 7.609], [2.787, 3.875, 6.305], [0.455, 5.968, 13.641], [4.206, 8.718, 5.825], [3.853, 0.125, 17.465], [10.156, 9.919, 9.445], [4.587, 7.886, 13.461], [6.597, 3.364, 12.969], [5.24, 1.272, 12.175], [7.197, 1.58, 5.666], [7.679, 0.89, 11.054], [5.37, 4.528, 9.572], [6.735, 6.97, 12.181], [8.646, 0.603, 7.659], [5.037, 3.609, 10.858], [1.56, 3.396, 7.253], [2.054, 3.38, 8.798], [3.913, 7.206, 9.742], [0.397, 6.78, 15.032], [1.21, 7.477, 11.015], [2.415, 2.428, 10.027], [2.435, 6.763, 10.19], [7.62, 7.162, 7.964], [9.89, 1.242, 5.423], [4.726, 0.668, 8.749], [6.233, 0.345, 11.254], [2.301, 3.446, 11.312], [8.622, 8.436, 7.961], [0.637, 10.365, 10.709], [6.91, 4.305, 9.127], [3.757, 1.586, 9.714], [3.884, 3.131, 13.274], [9.582, 4.357, 9.205], [0.354, 4.46, 6.974], [1.64, 9.108, 10.985], [4.675, 0.869, 5.489], [4.265, 4.461, 6.658], [10.215, 0.192, 11.941], [3.661, 10.243, 6.094], [5.028, 6.053, 9.928], [8.454, 5.859, 7.38], [9.45, 5.578, 13.252], [5.608, 1.663, 7.826], [5.053, 1.244, 17.293], [6.298, 7.531, 7.077], [10.132, 5.049, 20.969], [6.58, 1.577, 24.575], [7.657, 5.095, 20.72], [5.142, 1.576, 23.049], [6.18, 1.696, 19.124], [10.398, 5.071, 23.045], [6.254, 10.325, 22.762], [9.025, 5.07, 24.513], [3.728, 6.831, 22.569], [10.392, 1.575, 23.046], [10.157, 3.287, 19.023], [5.14, 8.577, 23.055], [3.726, 10.329, 22.566], [7.727, 10.324, 24.147], [8.986, 3.316, 22.561], [3.404, 6.799, 20.382], [7.73, 6.823, 24.147], [7.731, 3.32, 24.145], [4.866, 6.771, 18.971], [7.869, 9.566, 15.478], [3.769, 8.581, 24.527], [0.84, 5.047, 19.338], [3.692, 5.558, 12.672], [8.98, 6.826, 22.562], [3.446, 10.239, 20.47], [8.783, 10.322, 20.402], [1.328, 8.576, 24.574], [0.078, 9.132, 16.105], [2.477, 6.826, 24.151], [8.73, 3.304, 20.468], [6.263, 3.324, 22.754], [10.161, 1.594, 20.951], [4.488, 9.692, 18.689], [3.463, 3.338, 20.426], [1.014, 3.323, 22.754], [6.586, 5.072, 24.575], [0.865, 1.662, 19.259], [7.374, 6.89, 18.882], [7.33, 3.325, 18.901], [2.479, 3.323, 24.148], [2.257, 6.387, 18.643], [9.098, 4.902, 17.307], [1.006, 6.825, 22.761], [2.382, 8.595, 20.39], [1.004, 10.326, 22.76], [8.835, 6.897, 20.442], [2.475, 10.327, 24.151], [9.021, 8.575, 24.517], [4.896, 8.616, 20.934], [6.179, 8.5, 19.338], [3.77, 1.576, 24.523], [3.736, 3.322, 22.565], [6.212, 5.116, 19.339], [6.255, 6.826, 22.763], [1.334, 5.073, 24.574], [10.391, 8.576, 23.047], [5.146, 5.073, 23.05], [2.34, 1.513, 20.658], [4.822, 3.505, 18.955], [10.057, 8.616, 20.879], [8.977, 10.326, 22.56], [4.863, 5.084, 20.933], [4.89, 1.484, 20.701], [6.581, 8.575, 24.577], [3.694, 9.916, 16.027], [2.133, 3.406, 18.78], [1.328, 1.579, 24.575], [7.638, 1.561, 20.641], [7.459, 5.233, 13.162], [7.591, 8.604, 20.733], [3.774, 5.074, 24.519], [9.02, 1.57, 24.52], [6.199, 5.07, 17.159], [3.376, 6.41, 15.22], [2.317, 5.048, 20.785], [7.95, 4.142, 14.981], [0.865, 8.566, 18.486], [9.504, 8.6, 13.527], [1.407, 4.563, 13.521], [2.149, 8.476, 14.651], [10.103, 0.132, 18.87], [2.44, 0.449, 18.262], [8.09, 6.92, 15.569], [9.216, 8.445, 15.209], [5.809, 5.663, 14.331], [3.65, 5.038, 17.155], [8.62, 8.677, 11.239], [7.786, 5.266, 16.327], [10.117, 6.626, 18.953], [5.778, 0.224, 14.996], [9.384, 2.402, 11.44], [7.097, 10.31, 18.882]]}, "structure_after_r2SCAN": {"cell_angstrom": [10.5, 10.5, 30.0], "elements": "Si O O Si Si Si Si O O Si Si O Si O O O O O O Si O O Si O O O O Si O Si O Si O O O O O O Si O O O Si O Si O Si Si O Si O Si Si O O Si O O O O O O O Si O Si O O O O O O O O O Hf Hf Hf O O O Hf O Hf O Hf O Hf Hf Hf O O O Hf O O Hf Hf O O Hf Hf O O O Hf O O Hf O O Hf O O O O O Hf Hf O O Hf O O Hf O O Hf Hf O O O O O O O O O O O Hf O O O O O O O Sr O O Sr O O O Mo O Sr Sr Mo O Sr Sr O", "tags": "00011000001101010111011001100101111101110100111110001101111001001010101012121222221222212211211211212121112211121121212211221222211121121121112211111111111111111111", "positions_angstrom": [[0.76, 0.581, 6.116], [4.452, 4.374, 8.282], [8.65, 3.185, 7.005], [2.776, 4.237, 12.687], [8.172, 5.092, 9.864], [4.683, 7.5, 6.816], [5.706, 1.906, 6.209], [0.191, 9.733, 6.823], [2.17, 0.05, 5.464], [8.631, 1.666, 6.416], [5.517, 8.03, 12.152], [4.539, 8.219, 10.869], [9.533, 9.768, 7.966], [1.335, 7.137, 12.635], [4.379, 6.017, 6.203], [8.189, 4.609, 11.36], [1.183, 1.844, 7.042], [1.256, 1.338, 10.277], [7.698, 6.672, 9.544], [5.224, 2.911, 12.338], [5.341, 3.475, 5.944], [5.643, 10.37, 9.79], [4.455, 6.267, 14.078], [3.704, 10.429, 7.719], [3.813, 7.754, 8.172], [6.271, 9.488, 12.245], [10.322, 7.244, 10.483], [9.352, 4.511, 7.609], [2.787, 3.875, 6.305], [0.477, 6.072, 13.617], [4.206, 8.718, 5.825], [4.125, -0.192, 17.714], [10.167, 9.951, 9.428], [4.608, 7.856, 13.509], [6.572, 3.396, 13.023], [5.258, 1.292, 12.13], [7.197, 1.58, 5.666], [7.713, 0.829, 11.092], [5.376, 4.529, 9.576], [6.728, 6.963, 12.181], [8.646, 0.603, 7.659], [5.049, 3.632, 10.874], [1.56, 3.396, 7.253], [2.054, 3.38, 8.798], [3.927, 7.206, 9.747], [0.494, 6.752, 15.068], [1.265, 7.519, 11.014], [2.423, 2.441, 10.034], [2.464, 6.739, 10.208], [7.62, 7.162, 7.964], [9.89, 1.242, 5.423], [4.726, 0.668, 8.749], [6.244, 0.325, 11.261], [2.338, 3.486, 11.292], [8.622, 8.436, 7.961], [0.67, 10.354, 10.68], [6.918, 4.292, 9.151], [3.756, 1.592, 9.705], [3.86, 3.12, 13.263], [9.582, 4.357, 9.205], [0.354, 4.46, 6.974], [1.721, 9.132, 10.874], [4.675, 0.869, 5.489], [4.265, 4.461, 6.658], [10.271, 0.114, 11.947], [3.661, 10.243, 6.094], [5.056, 6.065, 9.905], [8.454, 5.859, 7.38], [9.44, 5.86, 13.185], [5.608, 1.663, 7.826], [5.324, 0.928, 17.534], [6.298, 7.531, 7.077], [10.44, 4.729, 21.184], [6.884, 1.255, 24.795], [7.954, 4.774, 20.942], [5.446, 1.254, 23.269], [6.49, 1.388, 19.363], [10.702, 4.749, 23.265], [6.559, 10.002, 22.982], [9.329, 4.748, 24.733], [4.033, 6.509, 22.79], [10.696, 1.253, 23.266], [10.449, 2.986, 19.227], [5.444, 8.255, 23.275], [4.031, 10.007, 22.786], [8.032, 10.002, 24.367], [9.291, 2.993, 22.782], [3.721, 6.49, 20.612], [8.034, 6.501, 24.367], [8.035, 2.998, 24.365], [5.163, 6.443, 19.154], [8.07, 9.604, 15.857], [4.073, 8.259, 24.747], [1.154, 4.725, 19.564], [3.751, 5.552, 12.742], [9.285, 6.503, 22.782], [3.738, 9.926, 20.71], [9.073, 10.001, 20.629], [1.632, 8.254, 24.794], [0.306, 9.057, 16.324], [2.782, 6.503, 24.371], [9.037, 2.992, 20.69], [6.568, 3.002, 22.974], [10.456, 1.286, 21.165], [4.765, 9.346, 18.894], [3.773, 3.026, 20.637], [1.318, 3.001, 22.974], [6.89, 4.75, 24.795], [1.157, 1.354, 19.49], [7.677, 6.558, 19.087], [7.642, 3.014, 19.114], [2.784, 3.001, 24.368], [2.555, 6.095, 18.865], [9.39, 4.553, 17.364], [1.311, 6.503, 22.981], [2.686, 8.281, 20.622], [1.309, 10.004, 22.98], [9.138, 6.567, 20.659], [2.78, 10.004, 24.371], [9.325, 8.253, 24.737], [5.198, 8.281, 21.142], [6.483, 8.179, 19.553], [4.075, 1.254, 24.743], [4.04, 3.0, 22.786], [6.528, 4.786, 19.552], [6.56, 6.504, 22.983], [1.638, 4.751, 24.794], [10.696, 8.254, 23.267], [5.451, 4.751, 23.27], [2.636, 1.196, 20.884], [5.132, 3.2, 19.155], [10.358, 8.288, 21.073], [9.281, 10.004, 22.78], [5.179, 4.772, 21.138], [5.184, 1.167, 20.908], [6.885, 8.252, 24.797], [3.943, 9.667, 16.24], [2.436, 3.089, 19.016], [1.632, 1.257, 24.796], [7.93, 1.251, 20.862], [7.5, 5.249, 13.185], [7.889, 8.274, 20.944], [4.078, 4.752, 24.739], [9.325, 1.248, 24.74], [6.542, 4.797, 17.3], [3.496, 6.304, 15.337], [2.63, 4.744, 21.007], [8.192, 4.302, 14.947], [1.136, 8.246, 18.758], [9.509, 8.679, 13.794], [1.372, 4.633, 13.426], [2.293, 8.4, 14.871], [10.389, -0.18, 19.098], [2.718, 0.136, 18.493], [8.353, 6.954, 16.072], [9.37, 8.463, 15.496], [5.92, 5.716, 14.403], [3.995, 4.954, 17.336], [8.693, 8.63, 11.469], [8.102, 5.168, 16.495], [10.396, 6.269, 19.144], [5.963, 0.1, 15.29], [9.415, 2.342, 11.454], [7.39, 9.992, 19.11]]}, "run_times": ["melt and quench of 2 cells with the learned potential PET-MAD, 64 runs (164 atoms): 2,013 to 4,847 s each on 4 vCPUs (AMD EPYC, Intel Xeon).", "r²SCAN relaxation, 128 runs (164 atoms): 104 to 1,006 s each on 16 vCPUs (AMD EPYC, Intel Xeon).", "HSE06 single point, 4 runs (164 atoms): 482 to 941 s each on 16 vCPUs (AMD EPYC, Intel Xeon)."]}